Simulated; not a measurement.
{"title": "First ligand exchange, on hydroxylated α-Al₂O₃(0001), with 15.3 bridging OH per nm²: Pt(MeCp)Me₃ binds at O–H and loses Me as CH₄", "sort": "first ligand exchange", "process": "Steps of this sort occur in a precursor's half-cycle of atomic layer deposition. These molecules and this surface are one of many combinations that were calculated for comparison, and need not be a working process.", "equation": "O–H* + Pt(MeCp)Me₃ → O–Pt(MeCp)Me₂* + CH₄", "notation": "A star marks what is bound to the surface. MeCp is methylcyclopentadienyl and Me is methyl.", "surface": "hydroxylated α-Al₂O₃(0001), with 15.3 bridging OH per nm²", "molecules": ["Pt(MeCp)Me₃, trimethyl(methylcyclopentadienyl)platinum", "CH₄, methane"], "series": [{"series": "on several surfaces: Pt(MeCp)Me₃ binds at X–H and loses Me as CH₄", "what_changes": "the surface", "here": "hydroxylated α-Al₂O₃(0001), with 15.3 bridging OH per nm²"}], "method": {"slab": "The slab was cut from the bulk crystal, with 4 Al–O₃–Al layers, of which the lowest is held. Each outer Al was replaced by three H. Its back is bare and relaxed. The cell has r²SCAN+rVV10's own lattice constants. For this record DFT relaxed all but the 35 held atoms of the slab's 154 (Al₄₉H₂₁O₈₄), in a periodic cell of 12.58 by 12.58 Å at 120° (1.37 nm²) that is 27.5 Å high. Any DFT that went into making the slab beforehand, as for its lattice constants, was done in our DFT code, another plane-wave PAW code.", "dft": "Plane-wave PAW DFT in VASP 6.6.1, with a cutoff of 500 eV, the Γ point alone, Gaussian smearing of 0.01 eV and a dipole correction. Each gas is one molecule in a box, at the same cutoff. The PAW datasets are VASP's Al, C_GW_new, H_GW, O_GW_new and Pt_sv_GW, whose projectors are applied in real space on slabs. Structures were converged on r²SCAN+rVV10's own forces, to 0.03 eV/Å unless a doubt says otherwise, by our optimiser, in which a learned potential only chooses the next point. Each energy is then a single point from a fresh start, with its total moment held at a whole number. Where a closed shell on a slab had orbitals that polarise easily, or a narrow gap, a start with opposed moments was tried too, and a triplet if that won, if the gap was narrow or, in r²SCAN+rVV10, if one atom had filled and empty levels close together. A molecule with a small gap was tried at other total moments. Other methods began from r²SCAN+rVV10's moments, and on a slab kept an open shell's total. The lowest state is given, and that search can miss a lower one. The values in HSE06-D3(BJ), rev-vdW-DF2 and RPBE are such single points on r²SCAN+rVV10's structures, and not those methods' own minima or saddles. RPBE has no dispersion term, so can put a state that dispersion binds, as it does a large adsorbed molecule, far too high. Short launches in RPBE start each run, seed its spins, and print the charges of r²SCAN+rVV10's orbitals, which they then hold still. Their energies and forces, of which VASP can warn, aren't used.", "search": "Paths were searched with the potential PET-MAD (PET-MAD-S 1.6, learned from r²SCAN without spin), with D3(BJ) added. From 28 choices of reacting atoms it relaxed 224 poses with the bonds half made, tried to climb from 32 of them to saddles, and drove the bonds from 20 other starts, and found 43 paths, repeats included. The choices were of these sorts: at an OH bonded to two Al, with that group's own hydrogen; at an OH bonded to two Al, with the proton of a neighbour, an OH bonded to two Al; at an OH bonded to two Al, with that group's own hydrogen, from a start that also touches an OH bonded to two Al. A second learned potential made 192 further searches for saddles and relaxed 200 poses of the adsorbed gas. 9 of the lowest paths were then tried in DFT. The record gives one that runs downhill from the gas if there is one, and otherwise the lowest, preferring those without side reactions. Each saddle has a negative curvature in DFT, and was followed down on both sides. A lower path, or another reaction altogether, may exist. Any barrier between the gas and the path's start wasn't searched for in DFT.", "zero_point_terms": "They are harmonic, from the vibrations of 12 atoms at and around the reacting bonds, with all the others held. Each is for r²SCAN+rVV10's own states, and needn't suit a method whose value is between others. None is given for a value whose free molecule isn't wholly among those atoms. DFT's are from central differences of 0.03 Å, which soften the turning of an X–H, so that a free H₂'s or HF's reads up to about 200i cm⁻¹. "}, "known_errors": ["This sort of step missed our check against measurements. Against 4 measured apparent activation energies, of silanes with silica's OH and of water with Al–CH₃, with zero-point terms added, r²SCAN+rVV10 was off by 0.27 eV on average (31% of their mean size), and too low in 2. On the same structures the error was 0.26 eV (30%) in HSE06-D3(BJ), 0.28 eV (33%) in rev-vdW-DF2, 0.48 eV (56%) in RPBE. Of 5 differences over 0.3 eV between those cases, r²SCAN+rVV10 had the right sign in 3, and was off by 0.45 eV (55%) on average. One reference was measured in supercritical CO₂, and one is our slope through two measured rates. No barrier of a metal precursor, or on a nitride, was checked. As a rough test of energies, one molecule's ligand exchanges in r²SCAN+rVV10 released this share of a whole cycle's measured heat, which includes the film's condensation: 72% for Al₂O₃. These checks, and any counts of repeated searches, are from calculations in our DFT code, another code. On our DFT code's structures for 81 cases, VASP's barriers and energies differed from that code's by a mean 0.016 eV in r²SCAN+rVV10 (1.4% of their mean size), by 0.009 eV or less in HSE06-D3(BJ) and RPBE (under 1%), and by 0.031 eV in rev-vdW-DF2 (3%). In the 38 quickest of 64 cases that were repeated whole, r²SCAN+rVV10's values differed by a median 0.013 eV (1%). But three of those searches ended with another path or site, and had values up to fourfold, or 1.5 eV, apart.", "In 97 random steps of this kind, searched with one potential, a second search with twice the tries found a path more than 0.1 eV lower, or one with no barrier, in 16, where barriers averaged 0.9 eV. Three slower ones hadn't ended, and neither search can find a mechanism that wasn't among its routes.", "In our DFT code, a finer k-mesh moved barriers and reaction energies by under 0.01 eV on average (under 1%), and by 0.17 eV at most.", "Energies are electronic ones, extrapolated to no smearing, with no zero-point, thermal or entropy terms and no spin–orbit coupling. They hold for this slab and coverage, and the slab's size wasn't varied for this case."], "reacting_bonds": {"site_and_mechanism": "at an OH bonded to two Al, with that group's own hydrogen, from a start that also touches an OH bonded to two Al", "bonds_to_form": ["H140–C169", "Pt155–O119"], "bonds_to_break": ["O119–H140", "Pt155–C169"], "pairs_that_the_search_drew_together": ["Pt155–O127"]}, "outcome": "Two saddles were found on the path.", "values": [{"quantity": "barrier", "definition": "The energy of saddle 2 less that of the adsorbed complex. It's the path's largest rise from a minimum to a later saddle. The path itself starts 0.14 eV above the latter, and no barrier between those two was calculated.", "eV": {"r²SCAN+rVV10": 2.18, "HSE06-D3(BJ)": 2.27, "rev-vdW-DF2": 2.11, "RPBE": 2.94}, "agreement": "The slab's 3 methods with dispersion span 0.16 eV, or 7% of r²SCAN+rVV10's value.", "zero_point_term_to_add_eV": {"r²SCAN+rVV10": -0.14}}, {"quantity": "saddle's energy from the gas", "definition": "The energy of saddle 2 less that of the reactants apart. It's negative where the saddle lies below the gas's level.", "eV": {"r²SCAN+rVV10": 1.4, "HSE06-D3(BJ)": 1.37, "rev-vdW-DF2": 1.43, "RPBE": 3.22}, "agreement": "The slab's 3 methods with dispersion agree on the sign, and span 0.06 eV, or 4% of r²SCAN+rVV10's value. RPBE, without dispersion, has the same sign as r²SCAN+rVV10."}, {"quantity": "reverse barrier", "definition": "The energy of saddle 2 less that of the path's end. It's the largest such rise on the way back from the path's end.", "eV": {"r²SCAN+rVV10": 1.94, "HSE06-D3(BJ)": 2.03, "rev-vdW-DF2": 1.85, "RPBE": 1.97}, "agreement": "The slab's 3 methods with dispersion span 0.18 eV, or 9% of r²SCAN+rVV10's value.", "zero_point_term_to_add_eV": {"r²SCAN+rVV10": -0.06}}, {"quantity": "largest rise", "definition": "Each method's own largest rise from one state to a later one, between the reactants and the products, among the states that it calculated. In r²SCAN+rVV10 it's from the adsorbed complex to saddle 2.", "eV": {"r²SCAN+rVV10": 2.18, "HSE06-D3(BJ)": 2.27, "rev-vdW-DF2": 2.11, "RPBE": 3.22}, "agreement": "The slab's 3 methods with dispersion span 0.16 eV, or 7% of r²SCAN+rVV10's value.", "zero_point_term_to_add_eV": {"r²SCAN+rVV10": -0.14}}, {"quantity": "adsorption energy", "definition": "The energy of the adsorbed complex less that of the reactants apart. It's negative where the gas binds, before it reacts. Only places near the reacting sites were searched.", "eV": {"r²SCAN+rVV10": -0.78, "HSE06-D3(BJ)": -0.89, "rev-vdW-DF2": -0.68, "RPBE": 0.28}, "agreement": "The slab's 3 methods with dispersion agree on the sign, and span 0.21 eV, or 27% of r²SCAN+rVV10's value. RPBE, without dispersion, has the opposite sign to r²SCAN+rVV10."}, {"quantity": "reaction energy", "definition": "The energy of the products apart less that of the reactants apart. It's negative where the step releases energy. The surface after was relaxed from this path's end, and may not be in its lowest form.", "eV": {"r²SCAN+rVV10": -0.33, "HSE06-D3(BJ)": -0.43, "rev-vdW-DF2": -0.23, "RPBE": 1.15}, "agreement": "The slab's 3 methods with dispersion agree on the sign, and span 0.20 eV, or 61% of r²SCAN+rVV10's value. RPBE, without dispersion, has the opposite sign to r²SCAN+rVV10."}, {"quantity": "reaction energy to the lowest product found", "definition": "The same equation's energy, to the lowest product of a separate search over sites and conformers, which a learned potential proposed and DFT relaxed. No path to that product was calculated. This case's series take this value. Its route or site, before it relaxed: at an OH bonded to two Al, with that group's own hydrogen. In it O114 is bonded to Al110, Al100 and Pt155; Pt155 is bonded to C177, C173, O114, C159, O121 and O128.", "eV": {"r²SCAN+rVV10": -0.94, "HSE06-D3(BJ)": -1.03, "rev-vdW-DF2": -0.81, "RPBE": 0.66}, "agreement": "The slab's 3 methods with dispersion agree on the sign, and span 0.22 eV, or 23% of r²SCAN+rVV10's value. RPBE, without dispersion, has the opposite sign to r²SCAN+rVV10."}, {"quantity": "reaction energy before anything leaves", "definition": "The energy of the path's end less that of the reactants apart.", "eV": {"r²SCAN+rVV10": -0.54, "HSE06-D3(BJ)": -0.65, "rev-vdW-DF2": -0.41, "RPBE": 1.25}, "agreement": "The slab's 3 methods with dispersion agree on the sign, and span 0.24 eV, or 44% of r²SCAN+rVV10's value. RPBE, without dispersion, has the opposite sign to r²SCAN+rVV10."}, {"quantity": "desorption energy of what leaves", "definition": "The energy of the products apart less that of the path's end. It includes the surface's relaxation afterwards, and no barrier to it was searched for.", "eV": {"r²SCAN+rVV10": 0.21, "HSE06-D3(BJ)": 0.23, "rev-vdW-DF2": 0.19, "RPBE": -0.11}, "agreement": "The slab's 3 methods with dispersion agree on the sign, and span 0.04 eV, or 19% of r²SCAN+rVV10's value. RPBE, without dispersion, has the opposite sign to r²SCAN+rVV10.", "zero_point_term_to_add_eV": {"r²SCAN+rVV10": -0.02}}], "rate_constants": {"about": "log₁₀ of rates in s⁻¹ over one saddle at one site, by harmonic transition-state theory. Each takes its method's energies, and r²SCAN+rVV10's quantum vibrations of the atoms that the zero-point terms cover, with those under 50 cm⁻¹ raised to that. The spread is that of the methods with dispersion. It isn't the whole error, since tunnelling, other paths, anharmonic motion and the other atoms' entropy are left out. None is given where a barrier is too low for the theory, or from a molecule that the method binds by under 3kT. They haven't been checked against measurements, and aren't rates of growth or etching.", "tables": [{"of": "From the adsorbed complex over saddle 2. The molecule can desorb instead, so this doesn't rank gases by how readily they react.", "rates": [{"celsius": 100, "log10_per_second": {"r²SCAN+rVV10": -15.5, "HSE06-D3(BJ)": -16.7, "rev-vdW-DF2": -14.7, "RPBE": null}, "spread_in_decades": 2.0}, {"celsius": 200, "log10_per_second": {"r²SCAN+rVV10": -9.7, "HSE06-D3(BJ)": -10.6, "rev-vdW-DF2": -9.0, "RPBE": null}, "spread_in_decades": 1.6}, {"celsius": 300, "log10_per_second": {"r²SCAN+rVV10": -5.9, "HSE06-D3(BJ)": -6.7, "rev-vdW-DF2": -5.3, "RPBE": null}, "spread_in_decades": 1.4}, {"celsius": 400, "log10_per_second": {"r²SCAN+rVV10": -3.2, "HSE06-D3(BJ)": -3.9, "rev-vdW-DF2": -2.7, "RPBE": null}, "spread_in_decades": 1.2}]}, {"of": "Backwards from the path's end over saddle 2. The molecule can desorb instead, so this doesn't rank gases by how readily they react.", "rates": [{"celsius": 100, "log10_per_second": {"r²SCAN+rVV10": -15.0, "HSE06-D3(BJ)": -16.2, "rev-vdW-DF2": -13.8, "RPBE": null}, "spread_in_decades": 2.4}, {"celsius": 200, "log10_per_second": {"r²SCAN+rVV10": -9.8, "HSE06-D3(BJ)": -10.8, "rev-vdW-DF2": -8.9, "RPBE": null}, "spread_in_decades": 1.9}, {"celsius": 300, "log10_per_second": {"r²SCAN+rVV10": -6.4, "HSE06-D3(BJ)": -7.2, "rev-vdW-DF2": -5.7, "RPBE": null}, "spread_in_decades": 1.5}, {"celsius": 400, "log10_per_second": {"r²SCAN+rVV10": -4.0, "HSE06-D3(BJ)": -4.7, "rev-vdW-DF2": null, "RPBE": null}}]}]}, "notes": ["Where two minima follow each other on the path, the saddle between them wasn't located. They can differ in conformation or in bonding.", "HSE06-D3(BJ)'s exact exchange is on VASP's coarser grid (PRECFOCK = Fast). "], "states": {"about": "All of these are r²SCAN+rVV10's, unless a key names another method. An atom's number is its place in the cell, and a bonded neighbour is any atom within about 1.3 times the sum of the covalent radii, which at a saddle can be a mere contact. Energies count from the surface before the step, with any arriving gas far away. An imaginary wavenumber is from DFT's curvature along a direction that the optimiser's model gave, so its size is roughly a lower limit. Stiff vibrations are the harmonic ones above 1300 cm⁻¹, of the atoms around the reacting bonds alone. A slab's gap and edges are those of the whole thin slab at its k-points, surface states and underside included, so they aren't the material's own. Where a molecule has no bound empty level, its LUMO is a state of its box. The dipole is the whole cell's, and is positive where its positive end is on top. Bader's charges are from VASP's smooth valence density, in basins that critic2 found, and in tests lay up to 0.23 e from those of our DFT code (about 6% of Si's, and 10% of H's). Bader's charges are left out where their basins were doubtful, and on a slab with covalent bonds between like atoms, where their signs can mislead. Hirshfeld's are on another scale, and are usually several times smaller. ", "in_order": [{"state": "the surface before the step", "is": "a minimum", "lengths_Å": {"O119–H140": 0.96}, "stiff_vibrations_per_cm": [3582, 3808], "bonded_neighbours_Å": {"O119": "H140 0.96, Al108 1.83, Al105 1.94", "O127": "H150 0.97, Al108 1.82, Al99 1.93", "H140": "O119 0.96"}, "bader_charges_e": {"O119": -1.47, "O127": -1.52, "H140": 0.63}, "hirshfeld_charges_e": {"O119": -0.26, "O127": -0.3, "H140": 0.15}, "gap_eV": {"r²SCAN+rVV10": 4.96, "HSE06-D3(BJ)": 5.6}, "band_edges_from_the_vacuum_eV": {"r²SCAN+rVV10": {"highest_filled": -5.57, "lowest_empty": -0.6}, "HSE06-D3(BJ)": {"highest_filled": -6.36, "lowest_empty": -0.76}}, "dipole_e_Å": 0.85}, {"state": "the arriving gas", "is": "a molecule of PtC₉H₁₆", "lengths_Å": {"Pt155–C169": 2.06}, "stiff_vibrations_per_cm": [1448, 1462, 3008, 3096, 3112], "bonded_neighbours_Å": {"Pt155": "8 C at 2.06 to 2.35", "C169": "H171 1.09, H172 1.09, H170 1.09, Pt155 2.06"}, "hirshfeld_charges_e": {"C169": -0.2}, "homo_lumo_gap_eV": {"r²SCAN+rVV10": 4.35, "HSE06-D3(BJ)": 5.19}}, {"state": "the adsorbed complex", "is": "a minimum off the path, the lowest that was found with the gas whole, which may lie at another site", "energy_eV": -0.78, "lengths_Å": {"Pt155–C169": 2.06, "H167–O129": 2.24, "H168–O133": 2.36}, "stiff_vibrations_per_cm": [1444, 1460, 3006, 3094, 3111, 3584, 3807], "bonded_neighbours_Å": {"O129": "H152 0.97, Al110 1.82, Al101 1.93", "O133": "H149 0.98, Al107 1.82, Al105 1.93", "Pt155": "8 C at 2.06 to 2.34", "H167": "C160 1.09", "H168": "C161 1.08", "C169": "H171 1.09, H172 1.09, H170 1.09, Pt155 2.06"}, "hirshfeld_charges_e": {"O129": -0.28, "O133": -0.29, "H167": 0.04, "H168": 0.05, "C169": -0.2}, "gap_eV": {"r²SCAN+rVV10": 4.23, "HSE06-D3(BJ)": 5.02}, "dipole_e_Å": 0.9}, {"state": "the path's start", "is": "a minimum", "energy_eV": -0.64, "lengths_Å": {"H140–C169": 3.23, "Pt155–O119": 5.42, "O119–H140": 0.96, "Pt155–C169": 2.06, "Pt155–O127": 4.28}}, {"state": "saddle 1", "is": "a saddle", "energy_eV": 1.02, "lengths_Å": {"H140–C169": 2.54, "Pt155–O119": 4.47, "O119–H140": 0.96, "Pt155–C169": 2.14, "Pt155–O127": 3.56}, "angles_deg": {"O119–H140–C169": 123, "Pt155–C169–H140": 127, "H140–O119–Pt155": 67, "C169–Pt155–O119": 41}, "stiff_vibrations_per_cm": [1448, 1466, 2978, 3059, 3080, 3608, 3760], "bonded_neighbours_Å": {"O119": "H140 0.96, Al108 1.85, Al105 1.98", "O127": "H150 0.97, Al108 1.80, Al99 1.91", "H140": "O119 0.96", "Pt155": "C177 2.03, C161 2.09, C173 2.13, C169 2.14, C160 2.34", "C169": "H170 1.10, H172 1.10, H171 1.10, Pt155 2.14"}, "hirshfeld_charges_e": {"O119": -0.24, "O127": -0.29, "H140": 0.14, "C169": -0.26}, "gap_eV": {"r²SCAN+rVV10": 1.38, "HSE06-D3(BJ)": 2.19}, "dipole_e_Å": 0.75, "other_bonds_since_the_reactants": "Pt155–C156, Pt155–C157 and Pt155–C159 parted"}, {"state": "intermediate 1", "is": "a minimum", "energy_eV": 0.68, "lengths_Å": {"H140–C169": 2.06, "Pt155–O119": 3.57, "O119–H140": 0.97, "Pt155–C169": 2.13, "Pt155–O127": 2.64}, "other_bonds_since_the_reactants": "Pt155–C156, Pt155–C157, Pt155–C159 and Pt155–C160 parted"}, {"state": "intermediate 2", "is": "a minimum", "energy_eV": 0.65, "lengths_Å": {"H140–C169": 1.99, "Pt155–O119": 3.55, "O119–H140": 0.96, "Pt155–C169": 2.13, "Pt155–O127": 2.47}, "other_bonds_since_the_reactants": "Pt155–C156, Pt155–C157, Pt155–C159 and Pt155–C160 parted"}, {"state": "saddle 2", "is": "a saddle", "energy_eV": 1.4, "lengths_Å": {"H140–C169": 1.3, "Pt155–O119": 3.09, "O119–H140": 1.33, "Pt155–C169": 2.59, "Pt155–O127": 2.32}, "angles_deg": {"O119–H140–C169": 154, "Pt155–C169–H140": 62, "H140–O119–Pt155": 42, "C169–Pt155–O119": 53}, "imaginary_wavenumber_per_cm": 1029, "stiff_vibrations_per_cm": [1477, 1522, 1619, 2987, 3078, 3151, 3467], "bonded_neighbours_Å": {"O119": "Al108 1.79, Al105 1.89", "O127": "H150 0.98, Al108 1.88, Al99 2.06, Pt155 2.32", "H140": "C169 1.30", "Pt155": "C177 2.03, C173 2.07, C161 2.07, O127 2.32, O120 2.33", "C169": "H172 1.09, H171 1.10, H170 1.10, H140 1.30"}, "hirshfeld_charges_e": {"O119": -0.32, "O127": -0.25, "H140": 0.03, "C169": -0.2}, "gap_eV": {"r²SCAN+rVV10": 2.56, "HSE06-D3(BJ)": 3.49}, "dipole_e_Å": 0.71, "other_bonds_since_the_reactants": "O120–Pt155 formed, and Pt155–C156, Pt155–C157, Pt155–C159 and Pt155–C160 parted"}, {"state": "the path's end", "is": "a minimum", "energy_eV": -0.54, "lengths_Å": {"H140–C169": 1.09, "Pt155–O119": 2.23, "O119–H140": 4.05, "Pt155–C169": 5.59, "Pt155–O127": 2.2}, "bonded_neighbours_Å": {"O119": "Al108 1.80, Al105 1.95, Pt155 2.23", "O127": "H150 0.98, Al108 1.86, Al99 2.00, Pt155 2.20", "H140": "C169 1.09", "Pt155": "C177 2.02, C173 2.03, C161 2.05, O127 2.20, O119 2.23, O120 2.24", "C169": "H172 1.09, H171 1.09, H140 1.09, H170 1.09"}, "hirshfeld_charges_e": {"O119": -0.38, "O127": -0.25, "H140": 0.04, "C169": -0.16}, "gap_eV": {"r²SCAN+rVV10": 3.26, "HSE06-D3(BJ)": 4.12}, "dipole_e_Å": 0.59, "other_bonds_since_the_reactants": "O120–Pt155 formed, and Pt155–C156, Pt155–C157, Pt155–C159 and Pt155–C160 parted"}, {"state": "the surface after the step", "is": "a minimum", "lengths_Å": {"Pt155–O119": 2.23, "Pt155–O127": 2.21}, "stiff_vibrations_per_cm": [3457], "bonded_neighbours_Å": {"O119": "Al108 1.80, Al105 1.95, Pt155 2.23", "O127": "H150 0.98, Al108 1.86, Al99 2.00, Pt155 2.21", "Pt155": "C177 2.02, C173 2.03, C161 2.05, O127 2.21, O119 2.23, O120 2.24"}, "bader_charges_e": {"O119": -1.48, "O127": -1.45, "Pt155": 0.84}, "hirshfeld_charges_e": {"O119": -0.38, "O127": -0.25}, "gap_eV": {"r²SCAN+rVV10": 3.26, "HSE06-D3(BJ)": 4.13}, "band_edges_from_the_vacuum_eV": {"r²SCAN+rVV10": {"highest_filled": -5.31, "lowest_empty": -2.05}, "HSE06-D3(BJ)": {"highest_filled": -5.78, "lowest_empty": -1.65}}, "dipole_e_Å": 0.6, "other_bonds_since_the_reactants": "O120–Pt155 formed, and Pt155–C156, Pt155–C157, Pt155–C159 and Pt155–C160 parted"}, {"state": "the leaving gas", "is": "a molecule of CH₄", "lengths_Å": {"H140–C169": 1.09}, "bonded_neighbours_Å": {"H140": "C169 1.09", "C169": "H172 1.09, H170 1.09, H140 1.09, H171 1.09"}, "bader_charges_e": {"H140": 0.01, "C169": 0.01}, "hirshfeld_charges_e": {"H140": 0.04, "C169": -0.16}, "homo_lumo_gap_eV": {"r²SCAN+rVV10": 9.67, "HSE06-D3(BJ)": 10.15}}]}, "structures": {"about": "Positions in Å of the reacting groups and the atoms that hold them, with the vacuum along +z. The slab is periodic in its plane, so two bonded atoms may be printed a cell apart. The minima and saddles are r²SCAN+rVV10's.", "the path's start": "Al99 -3.59 11.44 11.39; Al105 -2.71 6.74 11.37; Al108 -1.81 9.37 11.70; O119 -3.00 8.29 12.61; O120 -4.74 10.56 12.62; O127 -2.19 10.90 12.59; H140 -2.63 8.00 13.46; H150 -1.45 11.53 12.60; Pt155 -3.44 11.99 16.54; C156 -1.80 13.08 17.83; C157 -1.14 12.20 16.94; C158 -0.25 11.05 17.29; C159 -1.42 12.65 15.60; C160 -2.25 13.80 15.68; C161 -2.50 14.07 17.07; H162 -1.80 13.00 18.90; H163 -0.34 10.24 16.57; H164 -0.50 10.65 18.28; H165 0.80 11.36 17.32; H166 -1.08 12.17 14.70; H167 -2.66 14.37 14.85; H168 -3.08 14.89 17.47; C169 -3.50 10.08 15.77; H170 -3.01 10.11 14.80; H171 -4.53 9.73 15.64; H172 -2.97 9.41 16.45; C173 -5.28 12.36 15.67; H174 -5.20 13.29 15.10; H175 -6.05 12.47 16.44; H176 -5.55 11.56 14.98; C177 -4.53 11.19 18.09; H178 -5.35 10.57 17.72; H179 -3.87 10.57 18.70; H180 -4.93 12.00 18.69", "saddle 1": "Al99 -3.59 11.45 11.39; Al105 -2.71 6.75 11.38; Al108 -1.81 9.38 11.70; O119 -3.02 8.29 12.57; O120 -4.75 10.58 12.67; O127 -2.21 10.89 12.59; H140 -2.72 8.06 13.46; H150 -1.48 11.54 12.63; Pt155 -4.06 11.43 15.58; C156 -2.14 11.50 17.68; C157 -1.11 11.15 16.88; C158 -0.09 10.09 17.08; C159 -1.20 11.96 15.65; C160 -2.22 12.86 15.77; C161 -2.96 12.51 16.99; H162 -2.39 11.05 18.63; H163 -0.25 9.28 16.35; H164 -0.16 9.66 18.08; H165 0.92 10.46 16.92; H166 -0.54 11.86 14.79; H167 -2.45 13.69 15.11; H168 -3.56 13.23 17.53; C169 -3.40 9.40 15.52; H170 -2.44 9.30 15.01; H171 -4.14 8.78 15.00; H172 -3.31 9.00 16.53; C173 -5.13 13.27 15.48; H174 -4.52 14.12 15.15; H175 -5.56 13.52 16.46; H176 -5.93 13.10 14.77; C177 -5.83 10.69 16.24; H178 -6.44 10.65 15.32; H179 -5.71 9.69 16.66; H180 -6.30 11.36 16.95", "saddle 2": "Al99 -3.58 11.46 11.30; Al105 -2.74 6.79 11.43; Al108 -1.83 9.32 11.72; O119 -3.09 8.31 12.49; O120 -4.69 10.44 12.67; O127 -2.21 10.86 12.72; H140 -3.09 8.40 13.82; H150 -1.45 11.48 12.76; Pt155 -3.45 10.49 14.65; C156 -0.84 9.62 15.84; C157 0.36 10.27 15.84; C158 1.72 9.67 15.80; C159 0.09 11.70 16.02; C160 -1.23 11.90 16.16; C161 -1.95 10.59 16.07; H162 -0.96 8.55 15.79; H163 2.31 10.07 14.97; H164 1.68 8.59 15.67; H165 2.26 9.89 16.72; H166 0.87 12.47 16.06; H167 -1.70 12.85 16.36; H168 -2.46 10.38 17.03; C169 -3.25 7.94 15.02; H170 -2.47 7.18 14.84; H171 -4.24 7.48 14.94; H172 -3.13 8.29 16.04; C173 -3.95 12.43 15.21; H174 -3.23 13.19 14.89; H175 -3.98 12.44 16.30; H176 -4.95 12.66 14.82; C177 -4.93 10.06 15.97; H178 -5.66 10.88 16.00; H179 -5.42 9.16 15.60; H180 -4.56 9.88 16.98", "the path's end": "Al99 -3.58 11.45 11.30; Al105 -2.73 6.79 11.48; Al108 -1.81 9.30 11.70; O119 -3.01 8.34 12.63; O120 -4.69 10.39 12.55; O127 -2.19 10.87 12.61; H140 -2.24 5.07 14.90; H150 -1.42 11.48 12.72; Pt155 -3.29 9.86 14.23; C156 -1.05 8.25 15.52; C157 0.28 8.53 15.63; C158 1.42 7.59 15.70; C159 0.43 9.99 15.74; C160 -0.78 10.57 15.72; C161 -1.83 9.51 15.62; H162 -1.49 7.27 15.41; H163 2.19 7.87 14.97; H164 1.10 6.56 15.52; H165 1.90 7.62 16.69; H166 1.39 10.49 15.85; H167 -0.99 11.63 15.81; H168 -2.38 9.49 16.58; C169 -2.79 4.48 15.64; H170 -2.17 3.64 15.97; H171 -3.69 4.09 15.18; H172 -3.04 5.09 16.50; C173 -3.80 11.47 15.38; H174 -3.10 12.30 15.21; H175 -3.79 11.25 16.45; H176 -4.81 11.78 15.09; C177 -4.52 8.76 15.40; H178 -5.55 8.93 15.09; H179 -4.28 7.70 15.26; H180 -4.43 9.01 16.46"}, "run_times": ["search for the step's paths with the learned potential PET-MAD and D3(BJ) (180 atoms): 7,369 s on 16 vCPUs (Intel Xeon).", "first guesses at the step's saddles with the learned potential PET-MAD and D3(BJ) (180 atoms): 967 s on 16 vCPUs (AMD EPYC).", "searches for saddles and their ends with a learned potential, and not DFT, 3 runs (180 atoms): 53 to 724 s each on one shared H100.", "turning groups about their bonds, with no energies: 4 s on 4 vCPUs (AMD EPYC).", "relaxations with a learned potential, and not DFT, 2 runs (175 to 180 atoms): 47 to 57 s each on one shared H100.", "checks of the proposed structures with the learned potential PET-MAD and D3(BJ), 2 runs (180 atoms): 66 to 380 s each on 8 vCPUs (AMD EPYC).", "r²SCAN+rVV10 relaxation in VASP, with the learned potential PET-MAD choosing the steps, 10 runs (154 to 180 atoms): 416 to 1,569 s each on 32 vCPUs (AMD EPYC, Intel Xeon).", "r²SCAN+rVV10 single point in VASP, after a rough start in RPBE, 16 runs (154 to 180 atoms): 291 to 1,792 s each on 32 vCPUs (AMD EPYC, Intel Xeon).", "r²SCAN+rVV10 relaxation of a molecule in VASP, with the learned potential PET-MAD choosing the steps, 3 runs (5 to 26 atoms): 86 to 4,341 s each on 8 vCPUs (AMD EPYC, Intel Xeon).", "r²SCAN+rVV10 single point of a molecule in VASP, after a rough start in RPBE, 3 runs (5 to 26 atoms): 88 to 344 s each on 8 vCPUs (AMD EPYC, Intel Xeon).", "r²SCAN+rVV10 search for saddles and their ends in VASP, with the learned potential PET-MAD choosing the steps, 2 runs (180 atoms): 30,512 to 36,291 s each on 32 vCPUs (AMD EPYC, Intel Xeon).", "search for the lowest product with the learned potential PET-MAD and D3(BJ) (180 atoms): 942 s on 16 vCPUs (AMD EPYC).", "relaxations with the learned potential PET-MAD and D3(BJ) (175 atoms): 267 s on 16 vCPUs (Intel Xeon).", "rev-vdW-DF2 single point in VASP, after a rough start in RPBE, 7 runs (154 to 180 atoms): 317 to 1,237 s each on 16 vCPUs (AMD EPYC).", "RPBE single point in VASP, after a rough start in RPBE, 7 runs (154 to 180 atoms): 256 to 958 s each on 16 vCPUs (AMD EPYC, Intel Xeon).", "HSE06-D3(BJ) single point in VASP, after a rough start in RPBE, 7 runs (154 to 180 atoms): 426 to 4,067 s each on 32 vCPUs (AMD EPYC).", "rev-vdW-DF2 single point of a molecule in VASP, after a rough start in RPBE, 2 runs (5 to 26 atoms): 45 to 1,696 s each on 8 vCPUs (AMD EPYC, Intel Xeon).", "RPBE single point of a molecule in VASP, after a rough start in RPBE, 2 runs (5 to 26 atoms): 27 to 81 s each on 8 vCPUs (AMD EPYC).", "HSE06-D3(BJ) single point of a molecule in VASP, after a rough start in RPBE, 2 runs (5 to 26 atoms): 24 to 195 s each on 8 vCPUs (AMD EPYC).", "r²SCAN+rVV10 force constants by finite differences in VASP, 6 runs (154 to 180 atoms): 5,191 to 13,842 s each on 32 vCPUs (AMD EPYC, Intel Xeon).", "r²SCAN+rVV10 force constants by finite differences in VASP, 2 runs (5 to 26 atoms): 713 to 3,032 s each on 8 vCPUs (AMD EPYC, Intel Xeon)."]}